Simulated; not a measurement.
{"material": "Hf0.5Zr0.5O2 with Ti on 12.5% of the cation sites, as a (001) film at 0% biaxial strain", "series": ["Hf0.5Zr0.5O2 with n Ti on cation sites, in a cell of 32 formula units, as a (001) film at 0% strain: the number n changes", "Hf0.5Zr0.5O2 with 4 X on cation sites, in a cell of 32 formula units, as a (001) film at 0% strain: the element X changes", "Fluorite oxides with 4 Ti on cation sites, in a cell of 32 formula units, as a (001) film at 0% strain: the host changes", "Hf0.5Zr0.5O2 with 4 Ti on cation sites, in a cell of 32 formula units, as a (001) film: the strain changes"], "method": "Plane-wave PAW DFT in our DFT code, with static nuclei, in a neutral periodic cell of 32 formula units, Hf14Zr14Ti4O64. Structures were searched with the learned potential PET-MAD, which also proposed the steps, and relaxed on r²SCAN+rVV10's forces at the k-point (¼, ¼, ¼). Values in r²SCAN, PBEsol and LDA are each relaxed again in that functional, on its own lattice, and HSE06's are single points on the r²SCAN+rVV10 structures. Energies, gaps and charges are taken on four k-points that include Γ, after a search for lower electronic states, which also tries spin in the main method, and in the others if the gap is narrow. A gap is between the last filled and the first empty level there, a defect's included. The smooth cutoff is centred at 570 eV, or 510 eV in HSE06. The film is a bulk cell with no surfaces, whose plane is held at this strain from the same composition's stress-free polar phase (positive is tensile). It can stretch and shear out of that plane. The polar phase's long axis is a, its polar and spacer layers alternate along b, and its polar axis is c. Space groups are those of the pure oxides. The starting state was tested for a plateau by relaxing its atoms further, towards 0.001 eV/Å, and then its cell if they moved, and any fall of over 0.5 meV per formula unit was kept. The reversed states and any minimum on a route weren't tested so. The cations are in one fixed quasi-random arrangement. Coordinations are Hoppe's effective ones, with their weighted bond lengths. The dopants' and vacancies' sites aren't searched again in the reversed state, so it can differ in energy. Uniform reversal is a climbing elastic band on which the rows of anions along c are held in step, as is the ions' net shift along a and b. The atoms are otherwise free. A barrier is its top over the starting state. That top wasn't tested for a second unstable direction, so a lower way may lie beside it. The polarisation is half the charge that a reversal moves along c, by Berry phases. Those phases, and the images' and the reversed state's energies, are at (¼, ¼, ¼). The steepest slope is the field along c at which the band's own path would run downhill throughout. Nothing is relaxed in a field, so it only estimates the intrinsic coercive field. Real films switch by nuclei and moving walls, at lower fields. The free path holds no atoms, and its barrier depends on the cell's size. It was searched with PET-MAD, on which its way between the saddles rests. The other methods have only the saddle that is highest in the main one.", "known_errors": ["The checks against measurements give mean differences, for r²SCAN+rVV10 unless another method is named. Our marks were set beforehand. A value's is in brackets, and changes between compositions or stresses have to be within 50% of their size, with 80% going the right way.", "The polarisation by the tetragonal route, against spontaneous ones inferred from Y-doped HfO2 films: 12% off on 3 values (mark 20%). This met our marks.", "That polarisation, against √3 times the remanent one of (111) HfO2 films with Ce, Y or Zr: 2.1 times as large on 5 values (mark 20%); the changes are 46% off; 2 of 2 go the right way. This missed our marks. A remanent value counts only the part of a film that is polar and switches.", "The steepest slope of a uniform reversal's energy against its polarisation, on the route where it's least, against the coercive fields along c of (111) HfO2 films with Ce, Y or Zr: 7.7 times as large on 5 values (mark 50%). This missed our marks. Films switch by nuclei and moving walls.", "Barriers have no measured values. Other dopants weren't checked, nor the effects of vacancies or strain.", "VASP's r²SCAN+rVV10 differs by 4% on 22 barriers (of 74 meV per formula unit on average).", "In undoped crystals, on 24 barriers (of 106 meV per formula unit on average), the differences from the RPA are 5% for r²SCAN+rVV10, 7% for r²SCAN, 5% for PBEsol, 9% for LDA and 12% for HSE06.", "The free path is searched twice, the second time harder, and the lower sound one is kept. ", "Our DFT code warns that the Berry phases' mesh is coarse, but 2×2×4 k-points changed 15 polarisations by 0.3% at most.", "Another quasi-random arrangement of the dopants changed 48 uniform barriers by 11% on average, and 37 meV per formula unit at most."], "doubts": ["Some of these results are doubtful; see the notes after them."], "starting_state": {"r²SCAN+rVV10": {"a_b_c_A": [5.236, 4.996, 5.037], "angles_deg": [90.2, 89.8, 90.0], "volume_per_cation_site_A3": 32.94, "by_element": {"Ti": {"coordination": 6.0, "bond_A": 2.011, "bader_charge_e": 2.36}, "Hf": {"coordination": 6.7, "bond_A": 2.126, "bader_charge_e": 2.73}, "Zr": {"coordination": 6.7, "bond_A": 2.14, "bader_charge_e": 2.69}, "O": {"coordination": 3.3, "bond_A": 2.113, "bader_charge_e": -1.33}}, "mean_anion_shifts_from_fluorite_A": {"tetragonal_along_a": 0.367, "polar_along_c": 0.274, "antipolar_along_c": 0.28}, "mean_stress_in_the_plane_GPa": -0.1}, "gap_eV": {"r²SCAN+rVV10": 3.33, "HSE06": 4.61}}, "uniform_reversal": {"by the tetragonal structure": {"motion": "The threefold oxygens go back through their fluorite sites, and the same layers end polar.", "barrier_meV_per_formula_unit": {"r²SCAN+rVV10": 52.4, "PBEsol": 50.1, "LDA": 55.6, "HSE06": 44.9}, "polarisation_uC_per_cm2": {"r²SCAN+rVV10": 53.3, "r²SCAN": 48.8, "PBEsol": 54.3, "LDA": 58.1}, "steepest_slope_as_a_field_there_and_back_MV_per_cm": {"r²SCAN+rVV10": [10.3, 12.9], "PBEsol": [10.2, 12.3], "LDA": [11.6, 14.1]}, "reversed_state's_energy_meV_per_formula_unit": {"r²SCAN+rVV10": 3.6, "r²SCAN": 5.3, "PBEsol": 2.9, "LDA": 2.4}, "no_field": "In r²SCAN the band takes another way, or is too irregular for one.", "r²SCAN+rVV10": {"tetragonal_minimum": "a distorted one, in which only 50% of the Hf and Zr that could have eight bonds keep them", "anions'_mean_travel_against_the_cations_A": 0.558, "effective_charge_of_an_anion_over_that_travel_e": -1.96, "images": {"charge_switched_uC_per_cm2": [0.0, 7.9, 16.2, 24.7, 32.7, 46.9, 56.7, 61.3, 68.7, 77.4, 88.1, 97.9, 106.5], "energy_meV_per_formula_unit": [0.0, 8.4, 25.5, 38.5, 42.5, 34.0, 25.9, 33.3, 45.9, 52.5, 40.5, 15.6, 3.6], "largest_force_left_eV_per_A": 0.03}}, "top": {"r²SCAN+rVV10": {"a_b_c_A": [5.236, 4.996, 5.06], "angles_deg": [90.2, 88.7, 90.0], "volume_per_cation_site_A3": 33.08, "by_element": {"Ti": {"coordination": 4.7, "bond_A": 1.929, "bader_charge_e": 2.34}, "Hf": {"coordination": 6.4, "bond_A": 2.115, "bader_charge_e": 2.73}, "Zr": {"coordination": 6.3, "bond_A": 2.124, "bader_charge_e": 2.69}, "O": {"coordination": 3.0, "bond_A": 2.091, "bader_charge_e": -1.33}}, "mean_anion_shifts_from_fluorite_A": {"tetragonal_along_a": 0.341, "polar_along_c": -0.129, "antipolar_along_c": -0.111}}, "gap_eV": {"r²SCAN+rVV10": 3.48, "HSE06": 4.75}}}, "with the layers changing roles": {"motion": "The spacer layers turn polar as the polar ones turn into spacers. Halfway is the Pbcn structure, or the tetragonal one where the antipolar shift vanishes.", "barrier_meV_per_formula_unit": {"r²SCAN+rVV10": 51.4, "r²SCAN": 41.5, "PBEsol": 50.3, "LDA": 57.2, "HSE06": 43.4}, "polarisation_uC_per_cm2": {"r²SCAN+rVV10": 52.3, "r²SCAN": 46.3, "PBEsol": 53.4, "LDA": 57.9}, "steepest_slope_as_a_field_there_and_back_MV_per_cm": {"r²SCAN+rVV10": [12.0, 10.3], "r²SCAN": [9.7, 8.2], "PBEsol": [11.7, 10.5], "LDA": [13.4, 11.7]}, "reversed_state's_energy_meV_per_formula_unit": {"r²SCAN+rVV10": 0.2, "r²SCAN": -0.8, "PBEsol": 0.1, "LDA": 0.6}, "antipolar_shift_near_halfway_A": {"r²SCAN+rVV10": 0.05, "r²SCAN": 0.09, "PBEsol": 0.05, "LDA": 0.04}, "r²SCAN+rVV10": {"anions'_mean_travel_against_the_cations_A": 0.548, "effective_charge_of_an_anion_over_that_travel_e": -1.96, "images": {"charge_switched_uC_per_cm2": [0.0, 10.1, 21.3, 34.5, 42.8, 50.7, 55.0, 61.0, 69.8, 80.1, 89.4, 97.5, 104.6], "energy_meV_per_formula_unit": [0.0, 12.9, 39.1, 51.3, 48.0, 42.7, 40.5, 42.5, 45.4, 39.6, 23.4, 7.0, 0.2], "largest_force_left_eV_per_A": 0.03}}, "top": {"r²SCAN+rVV10": {"a_b_c_A": [5.236, 4.996, 5.055], "angles_deg": [90.7, 88.6, 90.0], "volume_per_cation_site_A3": 33.05, "by_element": {"Ti": {"coordination": 5.1, "bond_A": 1.952, "bader_charge_e": 2.35}, "Hf": {"coordination": 6.1, "bond_A": 2.107, "bader_charge_e": 2.73}, "Zr": {"coordination": 6.3, "bond_A": 2.126, "bader_charge_e": 2.69}, "O": {"coordination": 3.0, "bond_A": 2.091, "bader_charge_e": -1.33}}, "mean_anion_shifts_from_fluorite_A": {"tetragonal_along_a": 0.334, "polar_along_c": 0.089, "antipolar_along_c": 0.104}}, "gap_eV": {"r²SCAN+rVV10": 3.49, "HSE06": 4.77}}}, "across the cation planes": {"motion": "The threefold oxygens go on through a plane of cations, by the Pbcm structure. That moves charge the opposite way to the other two routes.", "barrier_meV_per_formula_unit": {"r²SCAN+rVV10": 122.4, "r²SCAN": 138.6, "PBEsol": 123.5, "LDA": 118.7, "HSE06": 151.7}, "polarisation_uC_per_cm2": {"r²SCAN+rVV10": 70.0, "r²SCAN": 73.9, "PBEsol": 69.2, "LDA": 67.3}, "steepest_slope_as_a_field_there_and_back_MV_per_cm": {"r²SCAN+rVV10": [13.6, 13.7], "r²SCAN": [14.3, 14.3], "PBEsol": [14.2, 14.3], "LDA": [14.7, 14.8]}, "reversed_state's_energy_meV_per_formula_unit": {"r²SCAN+rVV10": 1.0, "r²SCAN": 1.7, "PBEsol": 0.6, "LDA": 0.3}, "r²SCAN+rVV10": {"anions'_mean_travel_against_the_cations_A": 0.709, "effective_charge_of_an_anion_over_that_travel_e": -2.03, "images": {"charge_switched_uC_per_cm2": [0.0, 9.2, 19.7, 32.7, 50.0, 70.5, 90.9, 107.3, 119.6, 130.4, 140.0], "energy_meV_per_formula_unit": [0.0, 8.3, 32.7, 68.3, 104.2, 122.3, 104.4, 69.9, 35.8, 10.0, 1.0], "largest_force_left_eV_per_A": 0.04}}, "top": {"r²SCAN+rVV10": {"a_b_c_A": [5.236, 4.996, 4.934], "angles_deg": [90.2, 90.1, 90.0], "volume_per_cation_site_A3": 32.27, "by_element": {"Ti": {"coordination": 5.6, "bond_A": 1.98, "bader_charge_e": 2.34}, "Hf": {"coordination": 6.4, "bond_A": 2.126, "bader_charge_e": 2.72}, "Zr": {"coordination": 6.2, "bond_A": 2.132, "bader_charge_e": 2.68}, "O": {"coordination": 3.1, "bond_A": 2.094, "bader_charge_e": -1.33}}, "mean_anion_shifts_from_fluorite_A": {"tetragonal_along_a": 0.362, "polar_along_c": 0.618, "antipolar_along_c": 0.618}, "mean_stress_in_the_plane_GPa": 2.1}, "gap_eV": {"r²SCAN+rVV10": 3.43, "HSE06": 4.63}}}}, "easiest_uniform_route": {"r²SCAN+rVV10": "with the layers changing roles or by the tetragonal structure (within 2 meV)", "PBEsol": "by the tetragonal structure or with the layers changing roles (within 2 meV)", "LDA": "by the tetragonal structure or with the layers changing roles (within 2 meV)", "HSE06": "with the layers changing roles or by the tetragonal structure (within 2 meV)"}, "lowest_free_path_found": {"search": "PET-MAD relaxed 14 paths, towards 3 reversed states. The one that was kept, by its r²SCAN+rVV10 top, began as the route with the layers changing roles, taken as a moving front. It has 3 high summits in PET-MAD, of which r²SCAN+rVV10 refined 1.", "barrier_meV_per_formula_unit": {"r²SCAN+rVV10": 32.7, "r²SCAN": 26.1, "PBEsol": 33.1, "LDA": 38.4, "HSE06": 21.5}, "r²SCAN+rVV10": {"barrier_eV_per_cell": 1.05, "barrier_over_the_lowest_uniform_one": 0.64, "rows_of_oxygen_at_the_top": {"under a fifth of the way": 5, "on their way": 9, "over four fifths of the way": 2}}, "top": {"r²SCAN+rVV10": {"a_b_c_A": [5.236, 4.996, 5.071], "angles_deg": [90.6, 89.4, 90.0], "volume_per_cation_site_A3": 33.16, "by_element": {"Ti": {"coordination": 5.1, "bond_A": 1.937, "bader_charge_e": 2.36}, "Hf": {"coordination": 6.2, "bond_A": 2.107, "bader_charge_e": 2.73}, "Zr": {"coordination": 6.5, "bond_A": 2.134, "bader_charge_e": 2.7}, "O": {"coordination": 3.0, "bond_A": 2.092, "bader_charge_e": -1.33}}, "mean_anion_shifts_from_fluorite_A": {"tetragonal_along_a": 0.346, "polar_along_c": 0.09, "antipolar_along_c": 0.136}, "mean_stress_in_the_plane_GPa": -2.0}, "gap_eV": {"r²SCAN+rVV10": 3.65, "HSE06": 4.94}}}, "changes": {"from": "Hf0.5Zr0.5O2 with Ti on 12.5% of the cation sites, stress-free", "the barrier to uniform reversal by the tetragonal structure, in meV per formula unit": {"r²SCAN+rVV10": 1.0, "PBEsol": -0.2, "LDA": -0.6, "methods_agree_on_the_sign": "too close to tell among these, but there is no value in r²SCAN", "note": "The other case's record lists a doubt on this."}, "the barrier to uniform reversal with the layers changing roles, in meV per formula unit": "Not compared, as the two cases' bands pass by different structures halfway.", "the barrier to uniform reversal across the cation planes, in meV per formula unit": {"r²SCAN+rVV10": 4.0, "r²SCAN": 6.7, "PBEsol": 4.1, "LDA": 2.8, "HSE06": 5.1, "methods_agree_on_the_sign": "yes"}, "the barrier on the lowest free path found, in meV per formula unit": {"PBEsol": 0.8, "LDA": 0.1, "methods_agree_on_the_sign": "too close to tell", "note": "In the other case the free path's top may not be its true saddle, and HSE06's point may lie under its own top."}, "the polarisation that reverses by the tetragonal structure, in μC/cm²": {"r²SCAN+rVV10": -0.3, "r²SCAN": -0.6, "PBEsol": -0.2, "LDA": -0.1, "methods_agree_on_the_sign": "too close to tell"}, "the polarisation that reverses across the cation planes, in μC/cm²": {"r²SCAN+rVV10": 0.4, "r²SCAN": 0.5, "PBEsol": 0.2, "LDA": 0.0, "methods_agree_on_the_sign": "too close to tell"}}, "r²SCAN+rVV10_structure_at_the_top_with_the_layers_changing_roles": {"cell_A": [[10.472, 0.0, 0.0], [0.0, 9.993, 0.0], [0.241, -0.128, 10.106]], "fractional_positions": {"Ti": "0.0207 0.9923 0.0125; 0.2366 0.5118 0.2652; 0.5201 0.4951 0.5213; 0.4832 0.7440 0.7537", "Hf": "0.0084 0.0031 0.5098; 0.9909 0.2452 0.7657; 0.0080 0.5016 0.5099; 0.9892 0.7416 0.2564; 0.2520 0.2540 0.5122; 0.2529 0.7465 0.5053; 0.5045 0.2546 0.2747; 0.4829 0.2440 0.7592; 0.5036 0.5127 0.0082; 0.4998 0.7426 0.2676; 0.7421 0.0114 0.7628; 0.7425 0.2568 0.0065; 0.7617 0.2450 0.5119; 0.7461 0.7581 0.0100", "Zr": "0.9902 0.2338 0.2517; 0.0112 0.4954 0.0137; 0.9957 0.7509 0.7669; 0.2478 0.0112 0.2646; 0.2411 0.0023 0.7611; 0.2599 0.2615 0.0262; 0.2415 0.5016 0.7603; 0.2609 0.7513 0.0152; 0.5009 0.0039 0.0155; 0.5083 0.9960 0.5143; 0.7446 0.9985 0.2566; 0.7436 0.5000 0.2578; 0.7471 0.5098 0.7609; 0.7586 0.7468 0.5160", "O": "0.1494 0.1278 0.1366; 0.1047 0.1407 0.3903; 0.1454 0.1343 0.6395; 0.0861 0.1167 0.8892; 0.0952 0.3787 0.1555; 0.1745 0.4039 0.4064; 0.0871 0.3853 0.6523; 0.1555 0.3750 0.9004; 0.1523 0.6257 0.1408; 0.0975 0.6384 0.3878; 0.1502 0.6302 0.6348; 0.1004 0.6268 0.8872; 0.0915 0.8806 0.1494; 0.1639 0.8951 0.4082; 0.0878 0.8888 0.6540; 0.1604 0.8807 0.9037; 0.4018 0.1446 0.1398; 0.3564 0.1291 0.3883; 0.3928 0.1074 0.6399; 0.3427 0.1214 0.8920; 0.3394 0.3964 0.1611; 0.4240 0.3734 0.4229; 0.3338 0.3521 0.6627; 0.4088 0.3683 0.9056; 0.4049 0.6452 0.1261; 0.3399 0.6242 0.3669; 0.4073 0.6082 0.6293; 0.3499 0.6185 0.8839; 0.3462 0.8892 0.1415; 0.4069 0.8643 0.4049; 0.3356 0.8473 0.6609; 0.4181 0.8608 0.8947; 0.6505 0.1322 0.1386; 0.6050 0.1238 0.3874; 0.6431 0.1281 0.6356; 0.5923 0.1461 0.8906; 0.5887 0.3885 0.1516; 0.6646 0.3758 0.4017; 0.5859 0.3850 0.6543; 0.6585 0.4071 0.9104; 0.6483 0.6315 0.1371; 0.5935 0.6159 0.3903; 0.6495 0.6241 0.6329; 0.5920 0.6533 0.8819; 0.5900 0.8850 0.1546; 0.6574 0.8750 0.4025; 0.5827 0.8739 0.6629; 0.6674 0.9102 0.9170; 0.9050 0.0916 0.1304; 0.8548 0.1131 0.3860; 0.8962 0.1192 0.6363; 0.8384 0.1405 0.8768; 0.8396 0.3470 0.1581; 0.9185 0.3565 0.4068; 0.8381 0.3637 0.6551; 0.9035 0.3765 0.9019; 0.8979 0.6035 0.1400; 0.8499 0.6140 0.3881; 0.9014 0.6216 0.6374; 0.8470 0.6378 0.8838; 0.8346 0.8433 0.1642; 0.9140 0.8618 0.4050; 0.8372 0.8662 0.6592; 0.9155 0.8823 0.9135"}}, "notes_on_the_results": {"doubts": ["In r²SCAN the band by the tetragonal structure settled on another way than in r²SCAN+rVV10, so its top (36.2 meV per formula unit) isn't counted as this route's barrier.", "On the free path HSE06 has only a point at the r²SCAN+rVV10 top, and is much lower there. Its own top may lie elsewhere on that path and be higher."]}, "run_times": ["tighter r²SCAN+rVV10 relaxations of the phases in our DFT code, 7 runs (96 atoms): 50 to 92 s each on 8 vCPUs (AMD EPYC 9755, Intel Xeon).", "one route's r²SCAN+rVV10 relaxations and elastic bands in our DFT code, with starts and steps from PET-MAD, 4 runs (96 atoms): 807 to 2,443 s each on 8 vCPUs (AMD EPYC 9755).", "a search for paths with PET-MAD, and its r²SCAN+rVV10 saddles in our DFT code, 2 runs (96 atoms): 1,339 to 2,226 s each on 16 vCPUs (AMD EPYC 9755).", "r²SCAN+rVV10 single points in our DFT code, with a search for lower electronic states and Bader charges (96 atoms): 1,753 s on 8 vCPUs (AMD EPYC 9755).", "the phases, bands and saddle relaxed again in r²SCAN, in our DFT code, with steps from PET-MAD (96 atoms): 3,948 s on 8 vCPUs (AMD EPYC 9755).", "tighter r²SCAN relaxations of the phases in our DFT code (96 atoms): 470 s on 8 vCPUs (AMD EPYC 9755).", "r²SCAN single points in our DFT code, with a search for lower electronic states (96 atoms): 891 s on 8 vCPUs (AMD EPYC 9755).", "the phases, bands and saddle relaxed again in PBEsol, in our DFT code, with steps from PET-MAD (96 atoms): 1,968 s on 8 vCPUs (AMD EPYC 9755).", "tighter PBEsol relaxations of the phases in our DFT code (96 atoms): 277 s on 8 vCPUs (AMD EPYC 9755).", "PBEsol single points in our DFT code, with a search for lower electronic states (96 atoms): 311 s on 8 vCPUs (AMD EPYC 9755).", "the phases, bands and saddle relaxed again in LDA, in our DFT code, with steps from PET-MAD (96 atoms): 2,206 s on 8 vCPUs (AMD EPYC 9755).", "tighter LDA relaxations of the phases in our DFT code (96 atoms): 201 s on 8 vCPUs (AMD EPYC 9755).", "LDA single points in our DFT code, with a search for lower electronic states (96 atoms): 180 s on 8 vCPUs (AMD EPYC 9755).", "HSE06 single points in our DFT code, with a search for lower electronic states (96 atoms): 81 s on one H100.", "r²SCAN+rVV10 single points in our DFT code, with a search for lower electronic states and Berry phases (96 atoms): 3,052 s on 8 vCPUs (AMD EPYC 9755).", "r²SCAN single points in our DFT code, with a search for lower electronic states and Berry phases (96 atoms): 3,736 s on 8 vCPUs (AMD EPYC 9755).", "PBEsol single points in our DFT code, with a search for lower electronic states and Berry phases (96 atoms): 605 s on 8 vCPUs (AMD EPYC 9755).", "LDA single points in our DFT code, with a search for lower electronic states and Berry phases (96 atoms): 465 s on 8 vCPUs (AMD EPYC 9755)."]}